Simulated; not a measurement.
{"material": "Ti on CdTe(110)", "family": "semiconductors under one contact", "design": {"semiconductor": "CdTe", "face": "(110)", "contact": "Ti"}, "name": "Ti on CdTe(110)", "semiconductor": "CdTe", "semiconductor_face": "(110)", "contact": "Ti", "contact_structure": "hcp", "contact_space_group": "P6_3/mmc", "spin": "none, so any magnetic order is left out", "terminating_element": null, "segregated_element": null, "method": "Periodic cells of alternating semiconductor and contact, each with two interfaces and its own orientation of the contact, which takes the strain. The learned potential PET-MAD chose each cell's endings and arrangement. Our DFT code then relaxed all but the semiconductor's middle in r²SCAN (PAW, 480 eV). A barrier joins r²SCAN's Fermi level to the bulk's HSE06 band edges through the electrostatic potential in that middle, with spin–orbit coupling in the valence edge. It and the interface energy are means of the cell's two interfaces. The interface energy is against the bulk semiconductor and the strained contact, whose strain energy is the learned potential's, at the chemical potentials given, which are in the middle of any range that is left free, and against the pure element for any added atoms. That with no reservoir has each cell at the potentials that favour it least, of those that the two crystals allow. A relaxation has settled once its forces are under 0.12 eV/Å and the next step promises under 0.03 eV, or once they are under 0.35 eV/Å and two steps have gained under 0.03 eV.", "check_against_measurements": {"summary": "The calculated electron barriers were compared with 84 published values, for cleanly laid metals and a few silicides on 16 semiconductors, and their difference between two semiconductors under one contact was 0.42 eV off (root mean square), or 0.38 eV without two partly finished cases. Diamond, SiC, GaN and ZnO were then set aside, as their barriers had been 0.6 to 1.2 eV off in separate checks of changing the contact, and on the other eleven it was 0.30 eV off, against 0.58 eV for predicting none, with barriers that were 0.16 eV too low on average, and nearly 0.4 eV on ZnS, ZnTe and CdTe. The difference between two contacts on one III–V crystal was worse than predicting none, and so was that between two nitrides or other such compounds on Si or Ge. On Ge, counting a later comparison, six of the seven contacts that were calculated under 0.35 eV measure 0.49 to 0.60. The ordered alloys, InAs, GaSb, AlSb, AlP, BP, BAs, BeTe, CdSe, the polar faces of CdS, compound contacts on any of these but Si and Ge, hole barriers, interface energies and the effect of changing the face are unchecked.", "properties": {"electron barrier": {"bar": "missed, with an error in a change of 0.42 eV, against a bar of 0.40 and 1.50 for predicting no change, once two partly finished cases are counted", "least_change_taken_as_resolved": "0.45 eV"}}, "failed": {"a barrier's change between two contacts on one III–V crystal": "an error in a change of 0.22 eV, against a bar of 0.40 and 0.17 for predicting no change", "a barrier's change between two nitrides or other such compounds on Si or Ge": "an error in a change of 0.36 eV, against a bar of 0.40 and 0.26 for predicting no change"}}, "notes": ["every interface is clean and at 0 K; the search lets the outer 3 to 4 Å of each crystal mix, which for a reactive metal can take up most or all of the contact, as that may be only 11 Å thick", "the search is short and can miss the lowest arrangement, and the barriers have no image lowering or band bending", "the k-mesh is shifted to leave out the zone's centre, so states at a band's very edge aren't sampled; a negative barrier means that the Fermi level lies in the band, and its size is rough", "VASP supplied the band edges' small steps from the k-mesh to the true extrema, and the spin–orbit shift"], "caution": "Some of these results are doubtful; see the notes after them.", "electron_barrier_eV": -0.15, "hole_barrier_eV": 1.39, "hse06_band_gap_eV": 1.24, "interface_energy_J_per_m2": -0.15, "interface_energy_with_no_reservoir_J_per_m2": 0.38, "values_are": "means over the cells", "cells_without_a_result": 0, "barrier_standard_error_eV": 0.14, "barrier_standard_error_is": "from the difference between a cell's two interfaces", "chemical_potentials_against_the_elements_eV": {"Cd": -0.57, "Te": -0.57, "Ti": 0.0}, "cells": [{"contact_face": "(10-11)", "contact_strains_percent": [4.1, -5.9], "area_angstrom2": 60.9, "formula": "Cd18Te25Ti41", "electron_barrier_eV": -0.15, "hole_barrier_eV": 1.39, "interface_energy_J_per_m2": -0.15, "rough_electron_barriers_at_the_semiconductors_upper_and_lower_faces_from_the_field_in_its_middle_eV": [-0.01, -0.29], "k_mesh": [4, 4, 1], "largest_force_eV_per_angstrom": 0.067, "relaxation_settled": true, "thickest_mixed_layer_angstrom": 1.1, "contact_atoms": 41, "contact_atoms_over_3.6_angstrom_from_the_semiconductors": 16, "structure_from_the_learned_potential": {"lattice_angstrom": [[0.0, 6.561, 0.0], [-9.278, 0.0, 0.0], [3.145, 1.42, 35.318]], "species": ["Ti", "Ti", "Ti", "Ti", "Ti", "Ti", "Ti", "Ti", "Te", "Te", "Te", "Ti", "Ti", "Ti", "Ti", "Ti", "Te", "Te", "Cd", "Cd", "Te", "Te", "Cd", "Cd", "Te", "Te", "Cd", "Cd", "Te", "Te", "Cd", "Cd", "Te", "Te", "Cd", "Cd", "Te", "Te", "Cd", "Cd", "Te", "Te", "Cd", "Cd", "Te", "Te", "Cd", "Cd", "Cd", "Cd", "Te", "Te", "Ti", "Te", "Ti", "Ti", "Ti", "Te", "Te", "Te", "Ti", "Ti", "Ti", "Ti", "Ti", "Ti", "Ti", "Ti", "Ti", "Ti", "Ti", "Ti", "Ti", "Ti", "Ti", "Ti", "Ti", "Ti", "Ti", "Ti", "Ti", "Ti", "Ti", "Ti"], "cartesian_positions_angstrom": [[-3.801, 5.831, -14.325], [-1.53, 4.12, -14.116], [-8.5, 2.366, -14.158], [-6.193, 0.845, -14.068], [-7.155, 4.76, -14.284], [-4.765, 3.149, -14.048], [-0.147, -0.053, -13.973], [-2.518, 1.719, -13.837], [-5.471, 5.293, -12.134], [-2.161, 6.16, -12.071], [-8.82, 4.307, -12.041], [-6.57, 2.793, -11.863], [-3.261, 3.623, -11.746], [-0.751, 1.886, -11.681], [-7.703, 0.335, -11.69], [-4.335, 1.194, -11.524], [-2.45, 2.315, -9.484], [-6.445, 1.549, -9.436], [-0.106, 6.637, -9.405], [-4.11, 6.132, -9.198], [-4.69, 4.826, -6.842], [0.022, 4.999, -7.065], [-2.276, 3.383, -6.797], [-7.023, 3.186, -7.017], [-2.32, 1.64, -4.639], [-6.959, 1.64, -4.639], [0.0, 0.0, -4.639], [-4.639, 0.0, -4.639], [0.0, 4.92, -2.32], [-4.639, 4.92, -2.32], [-6.959, 3.28, -2.32], [-2.32, 3.28, -2.32], [-6.959, 1.64, 0.0], [-2.32, 1.64, 0.0], [-4.639, 0.0, 0.0], [0.0, 0.0, 0.0], [-4.639, 4.92, 2.32], [0.0, 4.92, 2.32], [-2.32, 3.28, 2.32], [-6.959, 3.28, 2.32], [-2.32, 1.64, 4.639], [-6.959, 1.64, 4.639], [0.0, 0.0, 4.639], [-4.639, 0.0, 4.639], [-0.037, 4.929, 7.076], [-4.548, 4.824, 6.785], [-6.96, 3.369, 6.842], [-2.289, 3.128, 7.043], [-4.993, 5.762, 9.358], [-0.526, 6.203, 9.604], [-2.588, 1.641, 9.51], [-6.473, 2.453, 9.577], [-4.713, 1.164, 11.431], [-0.244, 4.228, 11.8], [-5.483, 3.94, 11.762], [-2.704, 2.878, 12.074], [-7.689, 2.266, 11.981], [-6.9, 6.273, 12.27], [-3.392, 5.507, 12.471], [-0.759, 0.989, 12.589], [-5.617, 2.228, 13.918], [-7.652, 4.165, 14.131], [-1.033, 5.479, 14.301], [-3.113, 0.982, 14.327], [-5.421, 5.828, 14.542], [-7.988, 0.81, 14.606], [-0.875, 2.714, 14.671], [-3.422, 3.862, 14.707], [-1.236, 4.392, 16.784], [-3.533, 5.952, 16.655], [-5.784, 1.092, 16.52], [-8.144, 2.711, 16.635], [-3.068, 2.247, 16.85], [-5.493, 3.903, 16.648], [-7.763, 5.537, 16.64], [-0.815, 0.651, 16.708], [-3.301, 4.179, 18.977], [-5.638, 5.75, 18.862], [-7.834, 0.914, 18.919], [-0.927, 2.597, 18.986], [-5.05, 1.982, 18.986], [-7.374, 3.657, 19.048], [-0.302, 5.393, 19.026], [-2.662, 0.45, 18.962]]}, "structure_relaxed_in_r2scan": {"lattice_angstrom": [[0.0, 6.561, 0.0], [-9.278, 0.0, 0.0], [3.171, 1.401, 35.267]], "species": ["Ti", "Ti", "Ti", "Ti", "Ti", "Ti", "Ti", "Ti", "Te", "Te", "Te", "Ti", "Ti", "Ti", "Ti", "Ti", "Te", "Te", "Cd", "Cd", "Te", "Te", "Cd", "Cd", "Te", "Te", "Cd", "Cd", "Te", "Te", "Cd", "Cd", "Te", "Te", "Cd", "Cd", "Te", "Te", "Cd", "Cd", "Te", "Te", "Cd", "Cd", "Te", "Te", "Cd", "Cd", "Cd", "Cd", "Te", "Te", "Ti", "Te", "Ti", "Ti", "Ti", "Te", "Te", "Te", "Ti", "Ti", "Ti", "Ti", "Ti", "Ti", "Ti", "Ti", "Ti", "Ti", "Ti", "Ti", "Ti", "Ti", "Ti", "Ti", "Ti", "Ti", "Ti", "Ti", "Ti", "Ti", "Ti", "Ti"], "cartesian_positions_angstrom": [[-3.814, 5.942, -14.353], [-1.502, 4.166, -14.085], [-8.496, 2.406, -14.199], [-6.21, 0.914, -14.028], [-7.167, 4.788, -14.299], [-4.79, 3.158, -14.126], [-0.122, 0.012, -13.932], [-2.543, 1.818, -13.764], [-5.489, 5.31, -12.198], [-2.163, 6.192, -12.106], [-8.795, 4.312, -12.02], [-6.535, 2.828, -11.822], [-3.281, 3.691, -11.722], [-0.708, 1.874, -11.686], [-7.694, 0.353, -11.664], [-4.361, 1.224, -11.535], [-2.443, 2.29, -9.499], [-6.397, 1.448, -9.415], [-0.091, 6.637, -9.396], [-3.994, 5.93, -9.296], [-4.715, 4.822, -6.813], [0.019, 4.976, -7.044], [-2.309, 3.384, -6.835], [-7.011, 3.16, -7.08], [-2.32, 1.64, -4.639], [-6.959, 1.64, -4.639], [0.0, 0.0, -4.639], [-4.639, 0.0, -4.639], [0.0, 4.92, -2.32], [-4.639, 4.92, -2.32], [-6.959, 3.28, -2.32], [-2.32, 3.28, -2.32], [-6.959, 1.64, 0.0], [-2.32, 1.64, 0.0], [-4.639, 0.0, 0.0], [0.0, 0.0, 0.0], [-4.639, 4.92, 2.32], [0.0, 4.92, 2.32], [-2.32, 3.28, 2.32], [-6.959, 3.28, 2.32], [-2.32, 1.64, 4.639], [-6.959, 1.64, 4.639], [0.0, 0.0, 4.639], [-4.639, 0.0, 4.639], [-0.038, 4.959, 7.062], [-4.57, 4.828, 6.787], [-6.986, 3.393, 6.87], [-2.291, 3.146, 7.09], [-4.979, 5.881, 9.346], [-0.246, 6.366, 9.654], [-2.566, 1.616, 9.501], [-6.492, 2.347, 9.568], [-4.708, 1.148, 11.527], [-0.239, 4.161, 11.789], [-5.482, 3.896, 11.728], [-2.699, 2.845, 12.097], [-7.7, 2.193, 11.992], [-6.891, 6.203, 12.22], [-3.396, 5.446, 12.432], [-0.784, 0.941, 12.584], [-5.664, 2.218, 13.935], [-7.685, 4.188, 14.105], [-1.02, 5.421, 14.264], [-3.149, 0.95, 14.3], [-5.412, 5.833, 14.509], [-7.982, 0.774, 14.56], [-0.903, 2.704, 14.647], [-3.425, 3.865, 14.71], [-1.259, 4.403, 16.727], [-3.602, 5.918, 16.602], [-5.819, 1.076, 16.502], [-8.166, 2.725, 16.575], [-3.114, 2.228, 16.857], [-5.541, 3.909, 16.707], [-7.801, 5.514, 16.7], [-0.815, 0.66, 16.716], [-3.328, 4.193, 18.866], [-5.649, 5.778, 18.869], [-7.829, 0.968, 18.795], [-0.921, 2.648, 18.868], [-5.028, 2.008, 18.953], [-7.376, 3.69, 19.046], [-0.257, 5.481, 19.01], [-2.648, 0.491, 18.917]]}}], "notes_on_the_results": {"notes": ["in cell 1 the two interfaces together are rich in the semiconductor's anions, as the search could choose among a face's endings and add atoms; a real contact with fewer to draw on could have another barrier", "at electron barriers under 0.12 eV the Fermi level is inside r²SCAN's own conduction band, whose electrons may hold the barrier up", "a negative interface energy may mean that the two crystals gain by reacting, or may come from where a free chemical potential was put in its range. The barrier is that of the arrangements found, and another search could give a different one", "the search could add or remove atoms at the chemical potentials given, as if from a reservoir, and the interface energy includes what that gained; had the two crystals been their only source, with pure elements left over, the same cells would give 0.38 J/m², or less if those elements reacted in turn", "the calculated gap is 0.2 to 0.4 eV narrower than the measured one"]}, "run_times": ["structure search with the learned potential PET-MAD (84 atoms): 434 s on 16 vCPUs (Intel Xeon).", "r²SCAN relaxation in our DFT code (84 atoms): 95 s on 16 vCPUs (AMD EPYC).", "r²SCAN single point in our DFT code (84 atoms): 470 s on 16 vCPUs (AMD EPYC)."]}